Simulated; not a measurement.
{"formula": "Na11Li5Ba14N6", "space_group": "F-43m", "property": "surface energy and work function", "of": {"face": "(1 0 0)", "terminations": ["2 Na, with 2 Li at 0.18 Å beneath it as cut", "N, with 4 Ba at 0.78 Å beneath it as cut"]}, "method": {"name": "r²SCAN on a slab", "program": "dft", "known_error": "In our r²SCAN tests, work functions were 0.2 eV too low on average and up to 0.7 (37 faces of 16 crystals), and five elements' mean surface energies within 21% of measurement; compounds' are untested."}, "notes": ["The surface stress is rough: in our test on one face of a metal, it went from 0.8 to 1.9 N/m with the mesh and the thickness.", "The slab's two sides differ, so its energy and stress are their means, and any pair of numbers is in the order of the terminations.", "The slab is bare and stoichiometric. A learned potential (PET-OMat) chose its cut and starting positions, from which r²SCAN relaxed it, with its middle held. A reconstruction may have been missed, and no other thickness was tried."], "caution": "Some of these results are doubtful; see the notes after them.", "values": {"mean_surface_energy_J_per_m2": 0.25, "work_function_eV": [2.63, 2.1], "mean_tensile_surface_stress_averaged_over_directions_N_per_m": 0.3, "outer_atoms_move_out_from_slab_middle_A": [{"Na": -0.22}, {"N": -0.42}]}, "structure": {"cell": {"a": 17.846}, "sites": [["Na", "4a", 0, 0, 0], ["Na", "16e", 0.1723, 0.1723, 0.1723], ["Na", "24g", 0.5093, 0.25, 0.25], ["Li", "4b", 0.5, 0.5, 0.5], ["Li", "16e", 0.8175, 0.8175, 0.8175], ["Ba", "16e", 0.3981, 0.3981, 0.3981], ["Ba", "16e", 0.6024, 0.6024, 0.6024], ["Ba", "24f", 0.2162, 0, 0], ["N", "24f", 0.354, 0, 0]], "relaxed_in": "r²SCAN", "starting_structure": "a calculated one from the Materials Project", "slab": {"atoms": 72, "thickness_A": 17.8, "surface_cell": {"a": 12.62, "b": 12.62, "gamma": 90.0}}}, "ground_state": {"method": "r²SCAN", "program": "dft", "energy_above_hull_meV_per_atom": 31, "magnetic_order": "none"}, "notes_on_the_results": {"notes": ["Relaxing moves Na atoms by up to 2.1 Å, so the values are of a face that has rearranged, and may no longer end as it was cut.", "The atoms of so soft a crystal can stay where the learned potential left them, with forces under the limit, so the outer atoms' moves are unsure.", "The cut breaks 5.7 Na–Ba (3.86 to 4.23 Å), 1.3 Na–Li (3.53 Å), 1.3 Na–Na (3.79 Å) and 0.6 Ba–N (2.46 Å) bonds per nm², besides 8.8 Na–Ba (4.40 to 4.50 Å) contacts, for the two new faces together.", "Another cut of this face gives 0.28 J/m², as the mean of its two sides.", "The remaining notes are on the crystal's structure and ground state.", "The crystal's relaxation moved far from the starting structure."]}, "run_times": {"this_property": ["The learned potential PET-OMat, first guess at the structure, which DFT may not use (36 atoms): 11 s on 4 vCPUs (AMD EPYC).", "The learned potential PET-OMat, screening and relaxations of candidate slabs, 3 runs (at most 112 atoms): from 60 s (1 face) to 5.9 min (8 faces) on 16 vCPUs, summing to 9.7 min.", "r²SCAN relaxation in a fixed cell, 6 runs (9 k-points, cell with vacuum): from 27 s (36 atoms, 6 steps) to 6.3 min (72 atoms, 8 steps) on 16 vCPUs, summing to 15 min.", "r²SCAN single point, 9 runs: from 21 s (36 atoms, 25 k-points, cell with vacuum) to 9.6 min (36 atoms, 220 k-points) on 16 vCPUs, summing to 30 min.", "Together these used 15 vCPU-hours.", "These runs were for 6 cuts of its faces together."]}}